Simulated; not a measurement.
{"formula": "LiSmCu2P2", "space_group": "P-3m1", "property": "Bader charges", "method": {"name": "r²SCAN, with Bader's analysis of the density", "program": "our DFT code", "known_error": "In our tests on ten compounds of lanthanides with 4f in the core, our DFT code's charge on the lanthanide was 0.03 to 0.08 e higher than VASP's, and no other element's differed by more."}, "notes": ["A Bader charge is not an oxidation state: in a salt it's usually smaller, and in an alloy it also counts how the atoms share the space.", "Our own script averages the atoms' charges, and gives any maximum of the density on a bond between two like atoms of a non-metal or metalloid to those atoms.", "Electrons between the atoms, as in an electride, count as an atom's unless the density has a maximum there.", "The remaining notes are on the crystal's structure and ground state.", "Sm is calculated as trivalent, with its 4f electrons held in the core, so their moment and levels are left out. Its PAW file is pslibrary's, regenerated with an added f projector that was set by agreement with VASP."], "values": {"mean_charges_e": {"Li": 0.86, "Sm": 1.66, "Cu": 0.05, "P": -1.31}, "mean_basin_volumes_Å3": {"Li": 3.1, "Sm": 17.6, "Cu": 13.7, "P": 21.9}}, "structure": {"cell": {"a": 3.991, "c": 6.677}, "sites": [["Li", "1a", 0, 0, 0], ["Sm", "1b", 0, 0, 0.5], ["Cu", "2d", "1/3", "2/3", 0.1643], ["P", "2d", "1/3", "2/3", 0.769]], "relaxed_in": "r²SCAN", "starting_structure": "a calculated one from the Materials Project"}, "ground_state": {"method": "r²SCAN", "program": "our DFT code", "energy_above_hull_meV_per_atom": 0, "magnetic_order_without_4f_moments": "none"}, "run_times": {"this_property": ["Our DFT code, r²SCAN single point with Bader charges (6 atoms, 1,125 k-points): 18 s on 4 vCPUs (AMD EPYC)."]}}